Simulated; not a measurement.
{"material": "amorphous Al₀.₉Si₀.₁O₁.₅₅ on monolayer MoS₂", "family": "amorphous insulators on monolayer channels", "design": {"channel": "MoS2", "host": "Al", "guest": "Si", "share": 0.1, "nitrogen": 0}, "what": "one periodic stack of amorphous Al₀.₉Si₀.₁O₁.₅₅ and monolayer MoS₂, with two interfaces", "formula": "Al48Mo12H8O86S24Si5", "method": "A stack is periodic, with one perfect trigonal prismatic sheet of 12 formula units between the two faces of a film of the insulator. The film was melted and quenched alone by the learned potential PET-MAD, with every mass set to 25 u, and four hydrogens on each face, which extra anions balance (two H₂O in an oxide). Restraints kept it within 21 Å, the anions apart, and each hydrogen on an anion near its face. That potential, with D3's dispersion, laid the sheet on the film and set the stack's height. Then r²SCAN+rVV10 relaxed its atoms for up to about eight steps at Γ, and r²SCAN at one other k-point lined up the sheet and the film's middle by the potentials at their atoms. The insulator's edges are medians over 6 cells of the glass alone, which PET-MAD quenched and r²SCAN relaxed. They are from PBE0 with 1/ε∞ of exact exchange, in one snapshot of PET-MAD's zero-point and 300 K vibrations. The sheet is cut from the 2H crystal, as r²SCAN+rVV10 relaxes that. Its edges are the free sheet's in HSE06, each moved as spin–orbit coupling moves r²SCAN's. The code is our DFT code, but for the crystal, the spin–orbit shifts and the glass's ε∞, which are VASP's.", "check_against_measurements": {"summary": "This method failed its check, against 20 barriers for holes by photoemission on MoS₂ and WS₂ of one or more layers. A change of insulator was 1.31 eV off (root mean square), where 0.5 was allowed and predicting no change gives 1.28. The values were 1.0 eV off, and the worst, one each of TiO₂ and ZnO, 2.5 eV. Three changes of channel on silica were 0.95 eV off, against 0.57. Six conduction edges by internal photoemission were from 0.4 eV too low to 1.4 eV too high. These figures are from before hydrogen was tethered to the anions in the melt. The channel's gap, which the barrier for electrons subtracts, is unchecked, as are the density, the permittivity and the bonds.", "properties": {}}, "caveats": ["The barriers rest on the dipoles of the film's faces, which the potential and the assumed amount of hydrogen set, and the standard errors leave that out. The potential feels no long-range field, and nothing keeps a film unpolarised. So a stack's barriers are for the film's middle, between faces whose own can differ by 2 eV. An insulator that is grown on a sheet may meet it quite differently, and its screening of the sheet's gap isn't included.", "A stack has a gap if r²SCAN gives it over 0.3 eV at its one k-point. The others are averaged in, and the mean is unsound if they are the majority.", "By our own rule, a cell is partly crystallised if its cations' strongest Bragg peak is over half a perfect crystal's. Glassy ones have 0.15 to 0.4 of it, and some lie between.", "The hybrid's gaps of these glasses can miss those of real films by about 2 eV either way. Silica's is 9.9 eV against a measured 8.9 (Afanas'ev and Stesmans, 2000).", "The quick quench leaves defects in some films, such as molecules of water, or silicon with under four anions."], "against_photoemission": "This very pair wasn't compared. In the check's Al₂O₃ on monolayer MoS₂, the insulator's conduction edge over the channel's valence edge is 0.31 eV above one group's measured value, and the barrier for holes is 0.61 eV below one group's measured value. In the check's Al₂O₃ on multilayer MoS₂, the barrier for holes is within 0.1 eV of the median of 2 series of measurements (whose values span 0.0 eV). This design may miss by another amount.", "this_stack": {"electron_barrier_ev": 2.596, "hole_barrier_ev": 2.814, "r2scan_gap_at_one_k_point_ev": 1.665}, "mean_of_all_stacks": {"electron_barrier_ev": 2.231, "hole_barrier_ev": 3.182, "percent_with_a_gap": 93.75}, "partly_crystallised": false, "strongest_bragg_peak_of_the_cations": 0.262, "closest_pair_across_without_hydrogen": {"atoms": "S–O", "angstrom": 3.07}, "hydrogens_on_no_anion": 0, "oxygens_with_two_or_more_hydrogens": 1, "silicons_with_under_four_anions": 0, "quench_ps": 13.8, "structure_from_learned_potential": {"lattice_angstrom": [[11.0, 0.0, 0.0], [-5.5, 9.526, 0.0], [0.0, 0.0, 25.545]], "sites_fractional": [["Mo", 0.1584, 0.6603, 0.0433], ["S", 0.8254, 0.3272, 0.9828], ["S", 0.8257, 0.3287, 0.1046], ["Mo", 0.3247, 0.9942, 0.0432], ["S", 0.9922, 0.6599, 0.9822], ["S", 0.9923, 0.6616, 0.1039], ["Mo", 0.1581, 0.1602, 0.0431], ["S", 0.8248, 0.8278, 0.9825], ["S", 0.8261, 0.8271, 0.1043], ["Mo", 0.325, 0.4942, 0.0436], ["S", 0.9906, 0.1605, 0.9827], ["S", 0.9924, 0.1611, 0.1045], ["Mo", 0.4919, 0.827, 0.044], ["S", 0.1584, 0.4936, 0.9827], ["S", 0.1586, 0.4948, 0.1043], ["Mo", 0.4923, 0.3287, 0.0438], ["S", 0.1585, 0.9941, 0.9817], ["S", 0.1563, 0.9919, 0.103], ["Mo", 0.6591, 0.6609, 0.0437], ["S", 0.3258, 0.3283, 0.9827], ["S", 0.3249, 0.3276, 0.1043], ["Mo", 0.8257, 0.9935, 0.044], ["S", 0.4919, 0.6611, 0.9831], ["S", 0.492, 0.6605, 0.1046], ["Mo", 0.6588, 0.1616, 0.0439], ["S", 0.326, 0.8275, 0.9826], ["S", 0.3244, 0.8277, 0.1044], ["Mo", 0.8255, 0.4945, 0.0434], ["S", 0.4925, 0.1631, 0.9832], ["S", 0.491, 0.1613, 0.1045], ["Mo", 0.991, 0.8264, 0.0426], ["S", 0.659, 0.4948, 0.9828], ["S", 0.6594, 0.4949, 0.1043], ["Mo", 0.9919, 0.3276, 0.0437], ["S", 0.6595, 0.994, 0.9838], ["S", 0.6588, 0.9944, 0.1049], ["Al", 0.5568, 0.1573, 0.4079], ["Al", 0.8021, 0.9256, 0.7918], ["Al", 0.8061, 0.5969, 0.7018], ["O", 0.1684, 0.932, 0.4564], ["O", 0.3049, 0.9192, 0.2849], ["Al", 0.0981, 0.7285, 0.7658], ["O", 0.4577, 0.0087, 0.4532], ["O", 0.2465, 0.1956, 0.7982], ["O", 0.999, 0.4294, 0.6549], ["Al", 0.3276, 0.0895, 0.2658], ["Al", 0.2099, 0.868, 0.5851], ["O", 0.0581, 0.5712, 0.5581], ["O", 0.9278, 0.1792, 0.4438], ["O", 0.2444, 0.0721, 0.2071], ["Al", 0.4606, 0.6854, 0.7956], ["Al", 0.9176, 0.3348, 0.4267], ["O", 0.533, 0.1388, 0.6416], ["O", 0.8932, 0.9418, 0.3954], ["O", 0.4668, 0.7693, 0.3269], ["O", 0.6412, 0.453, 0.4418], ["O", 0.7527, 0.3643, 0.3017], ["O", 0.907, 0.3715, 0.7573], ["O", 0.9396, 0.9285, 0.6359], ["O", 0.4836, 0.2264, 0.5137], ["Al", 0.6663, 0.851, 0.5571], ["Al", 0.6825, 0.1279, 0.612], ["Si", 0.1061, 0.5439, 0.5003], ["O", 0.2377, 0.0152, 0.6234], ["Al", 0.2468, 0.364, 0.7896], ["O", 0.5266, 0.6173, 0.8551], ["Al", 0.0906, 0.1724, 0.4576], ["O", 0.1652, 0.3877, 0.7325], ["O", 0.6822, 0.6515, 0.6843], ["O", 0.4412, 0.4381, 0.7756], ["Al", 0.6013, 0.5235, 0.8159], ["O", 0.7822, 0.3235, 0.8407], ["Si", 0.0287, 0.8798, 0.4897], ["O", 0.0594, 0.1891, 0.6534], ["Al", 0.4287, 0.2647, 0.7788], ["Al", 0.3876, 0.9451, 0.7804], ["O", 0.1784, 0.6906, 0.4655], ["O", 0.4981, 0.7522, 0.58], ["O", 0.6348, 0.6897, 0.3823], ["Al", 0.8112, 0.5374, 0.4688], ["O", 0.7733, 0.0746, 0.8038], ["O", 0.9028, 0.733, 0.4586], ["O", 0.7162, 0.8849, 0.8632], ["Al", 0.8477, 0.3295, 0.6926], ["Al", 0.3204, 0.7256, 0.6847], ["O", 0.4295, 0.211, 0.4138], ["O", 0.2076, 0.8966, 0.7952], ["O", 0.331, 0.9325, 0.5355], ["O", 0.9312, 0.4671, 0.4749], ["O", 0.5831, 0.0815, 0.8836], ["Al", 0.9005, 0.5175, 0.333], ["O", 0.0393, 0.8681, 0.3479], ["O", 0.0669, 0.3297, 0.8216], ["O", 0.7393, 0.4064, 0.689], ["Al", 0.0555, 0.0429, 0.3474], ["Al", 0.4454, 0.3364, 0.4675], ["Al", 0.6114, 0.5427, 0.5574], ["O", 0.6656, 0.526, 0.2332], ["O", 0.8054, 0.593, 0.3661], ["O", 0.2438, 0.7854, 0.3765], ["Al", 0.6073, 0.3945, 0.2777], ["O", 0.6284, 0.919, 0.4014], ["O", 0.7872, 0.1585, 0.6737], ["Al", 0.8509, 0.4763, 0.8005], ["O", 0.4795, 0.1274, 0.7938], ["O", 0.7673, 0.9206, 0.7134], ["O", 0.5137, 0.2117, 0.2592], ["O", 0.2568, 0.5528, 0.5265], ["O", 0.3797, 0.6516, 0.4178], ["Al", 0.1356, 0.0149, 0.7798], ["O", 0.9653, 0.7154, 0.729], ["O", 0.6516, 0.7373, 0.7789], ["Al", 0.7889, 0.9886, 0.4373], ["O", 0.2551, 0.1393, 0.3163], ["O", 0.5642, 0.3938, 0.6025], ["O", 0.1933, 0.6553, 0.7355], ["Si", 0.4667, 0.0666, 0.5137], ["O", 0.741, 0.4964, 0.5331], ["Al", 0.1229, 0.498, 0.7791], ["Al", 0.1117, 0.0537, 0.6546], ["O", 0.0391, 0.8261, 0.5526], ["O", 0.4831, 0.4979, 0.5098], ["Al", 0.8573, 0.0409, 0.6561], ["O", 0.2684, 0.7672, 0.6211], ["O", 0.0092, 0.0131, 0.4952], ["O", 0.5436, 0.3481, 0.8417], ["O", 0.9643, 0.9459, 0.7992], ["Al", 0.2744, 0.8651, 0.4418], ["O", 0.437, 0.237, 0.7078], ["Al", 0.1353, 0.3859, 0.6661], ["O", 0.78, 0.3234, 0.5951], ["Al", 0.6254, 0.9768, 0.8493], ["Si", 0.5302, 0.7579, 0.3837], ["O", 0.7356, 0.2571, 0.4152], ["O", 0.1552, 0.1793, 0.3936], ["O", 0.511, 0.3972, 0.3312], ["O", 0.4068, 0.428, 0.4123], ["O", 0.6115, 0.1207, 0.5457], ["O", 0.7818, 0.6299, 0.8633], ["O", 0.6148, 0.022, 0.2664], ["O", 0.3738, 0.9172, 0.7112], ["O", 0.7346, 0.5246, 0.7732], ["O", 0.5292, 0.0789, 0.3464], ["Al", 0.5948, 0.5134, 0.385], ["O", 0.2521, 0.2938, 0.4867], ["Al", 0.9291, 0.4973, 0.6052], ["Al", 0.8919, 0.7724, 0.6001], ["O", 0.4782, 0.7251, 0.7163], ["O", 0.2771, 0.5483, 0.6439], ["Al", 0.595, 0.2212, 0.8492], ["O", 0.9616, 0.0678, 0.2971], ["O", 0.0311, 0.5883, 0.8126], ["O", 0.8903, 0.6276, 0.631], ["O", 0.0079, 0.4765, 0.3755], ["O", 0.2917, 0.5492, 0.8086], ["Al", 0.4536, 0.9143, 0.3125], ["O", 0.4743, 0.857, 0.8103], ["Al", 0.1448, 0.8027, 0.3215], ["Al", 0.6371, 0.1819, 0.2942], ["O", 0.7187, 0.9076, 0.4958], ["O", 0.7397, 0.9991, 0.6022], ["Al", 0.3589, 0.0563, 0.6795], ["Al", 0.571, 0.3123, 0.6606], ["Al", 0.8885, 0.2543, 0.812], ["Si", 0.6411, 0.7535, 0.7137], ["O", 0.0301, 0.6441, 0.2948], ["Al", 0.8727, 0.7735, 0.3858], ["Al", 0.642, 0.3173, 0.5556], ["O", 0.1361, 0.4505, 0.4498], ["Al", 0.3218, 0.6491, 0.5853], ["Al", 0.1919, 0.6047, 0.403], ["O", 0.7284, 0.7238, 0.5717], ["Al", 0.3257, 0.4824, 0.4722], ["O", 0.1804, 0.032, 0.713], ["Al", 0.3383, 0.2642, 0.3691], ["H", 0.0115, 0.0985, 0.2646], ["H", 0.2479, 0.1536, 0.1921], ["H", 0.6846, 0.9935, 0.2702], ["H", 0.7594, 0.5693, 0.2197], ["H", 0.4535, 0.5619, 0.88], ["H", 0.8507, 0.7236, 0.8512], ["H", 0.7749, 0.6343, 0.9012], ["H", 0.6606, 0.7862, 0.8733]]}, "structure_after_r2scan": {"lattice_angstrom": [[11.0, 0.0, 0.0], [-5.5, 9.526, 0.0], [0.0, 0.0, 25.545]], "sites_fractional": [["Mo", 0.0988, 0.5935, 0.0434], ["S", 0.7658, 0.261, 0.9827], ["S", 0.7649, 0.2599, 0.1047], ["Mo", 0.2652, 0.9269, 0.0434], ["S", 0.9321, 0.5926, 0.9822], ["S", 0.9323, 0.5939, 0.1047], ["Mo", 0.0982, 0.0927, 0.0432], ["S", 0.7649, 0.7592, 0.9824], ["S", 0.7653, 0.7598, 0.1043], ["Mo", 0.2646, 0.4263, 0.0432], ["S", 0.9319, 0.094, 0.9821], ["S", 0.9317, 0.0929, 0.1044], ["Mo", 0.4318, 0.7599, 0.0434], ["S", 0.0983, 0.4268, 0.9821], ["S", 0.0987, 0.4268, 0.1046], ["Mo", 0.4318, 0.2597, 0.0435], ["S", 0.0989, 0.9267, 0.9819], ["S", 0.0981, 0.926, 0.1044], ["Mo", 0.598, 0.5924, 0.0434], ["S", 0.2652, 0.2597, 0.9821], ["S", 0.2648, 0.2599, 0.1043], ["Mo", 0.7652, 0.9268, 0.0431], ["S", 0.4312, 0.5927, 0.9824], ["S", 0.4317, 0.593, 0.1045], ["Mo", 0.5984, 0.0936, 0.0431], ["S", 0.2654, 0.7602, 0.9822], ["S", 0.2655, 0.7604, 0.1046], ["Mo", 0.7653, 0.4269, 0.0437], ["S", 0.4314, 0.0936, 0.9824], ["S", 0.4322, 0.0932, 0.1046], ["Mo", 0.9324, 0.7599, 0.0431], ["S", 0.5988, 0.4263, 0.9822], ["S", 0.5981, 0.4263, 0.1047], ["Mo", 0.9321, 0.2603, 0.0435], ["S", 0.598, 0.9265, 0.9823], ["S", 0.5987, 0.9269, 0.1044], ["Al", 0.5727, 0.1716, 0.4072], ["Al", 0.8171, 0.9438, 0.7924], ["Al", 0.8215, 0.615, 0.702], ["O", 0.1831, 0.9455, 0.4555], ["O", 0.3203, 0.9323, 0.2848], ["Al", 0.1143, 0.7467, 0.7661], ["O", 0.4734, 0.0238, 0.4532], ["O", 0.262, 0.214, 0.7989], ["O", 0.0141, 0.4471, 0.6556], ["Al", 0.3408, 0.1015, 0.2643], ["Al", 0.225, 0.8851, 0.5855], ["O", 0.0735, 0.5864, 0.5583], ["O", 0.9442, 0.1939, 0.4431], ["O", 0.2561, 0.0771, 0.2051], ["Al", 0.4759, 0.704, 0.797], ["Al", 0.9335, 0.3498, 0.4265], ["O", 0.548, 0.157, 0.6423], ["O", 0.9077, 0.9566, 0.3944], ["O", 0.4818, 0.7823, 0.3266], ["O", 0.6579, 0.4683, 0.4412], ["O", 0.767, 0.3788, 0.3], ["O", 0.9225, 0.3889, 0.7577], ["O", 0.9545, 0.9445, 0.6359], ["O", 0.5001, 0.2431, 0.5133], ["Al", 0.6806, 0.8674, 0.5569], ["Al", 0.6968, 0.1442, 0.6127], ["Si", 0.121, 0.5585, 0.5004], ["O", 0.2523, 0.0316, 0.624], ["Al", 0.2621, 0.3822, 0.7904], ["O", 0.5413, 0.6368, 0.8568], ["Al", 0.1067, 0.1872, 0.457], ["O", 0.1805, 0.4055, 0.7331], ["O", 0.6969, 0.669, 0.6853], ["O", 0.4574, 0.4575, 0.7771], ["Al", 0.6181, 0.5436, 0.8173], ["O", 0.7988, 0.3429, 0.8412], ["Si", 0.0438, 0.8943, 0.489], ["O", 0.0732, 0.2054, 0.6543], ["Al", 0.445, 0.2844, 0.7799], ["Al", 0.4037, 0.964, 0.7811], ["O", 0.1944, 0.7054, 0.4656], ["O", 0.511, 0.7679, 0.5783], ["O", 0.6512, 0.7044, 0.382], ["Al", 0.8261, 0.5527, 0.4693], ["O", 0.7884, 0.0928, 0.8044], ["O", 0.9172, 0.7472, 0.458], ["O", 0.7321, 0.9041, 0.8639], ["Al", 0.8623, 0.3465, 0.693], ["Al", 0.336, 0.7435, 0.685], ["O", 0.4454, 0.2248, 0.413], ["O", 0.2233, 0.9148, 0.7958], ["O", 0.3449, 0.9499, 0.5356], ["O", 0.9458, 0.4822, 0.4751], ["O", 0.6005, 0.102, 0.8848], ["Al", 0.9147, 0.5315, 0.3319], ["O", 0.0529, 0.8818, 0.3468], ["O", 0.0822, 0.348, 0.8223], ["O", 0.7547, 0.4247, 0.6895], ["Al", 0.0711, 0.0569, 0.3473], ["Al", 0.4611, 0.3519, 0.4666], ["Al", 0.6262, 0.559, 0.5571], ["O", 0.6776, 0.5395, 0.2311], ["O", 0.8183, 0.6074, 0.364], ["O", 0.2575, 0.7986, 0.3764], ["Al", 0.6208, 0.4084, 0.2759], ["O", 0.6421, 0.9321, 0.4018], ["O", 0.8021, 0.1757, 0.6741], ["Al", 0.8673, 0.4939, 0.8001], ["O", 0.495, 0.1461, 0.795], ["O", 0.7835, 0.9386, 0.7142], ["O", 0.5269, 0.225, 0.2577], ["O", 0.2707, 0.5658, 0.5266], ["O", 0.3942, 0.6639, 0.4176], ["Al", 0.151, 0.033, 0.7805], ["O", 0.9808, 0.7317, 0.7294], ["O", 0.6651, 0.7559, 0.7796], ["Al", 0.8044, 0.0038, 0.4369], ["O", 0.2701, 0.1535, 0.3149], ["O", 0.5785, 0.4104, 0.6028], ["O", 0.2094, 0.6734, 0.736], ["Si", 0.4816, 0.0826, 0.5136], ["O", 0.7556, 0.5127, 0.5334], ["Al", 0.1387, 0.5162, 0.7795], ["Al", 0.1261, 0.0705, 0.6549], ["O", 0.0538, 0.8413, 0.5521], ["O", 0.499, 0.514, 0.5091], ["Al", 0.8721, 0.058, 0.6564], ["O", 0.2836, 0.7839, 0.6213], ["O", 0.0258, 0.0285, 0.4946], ["O", 0.5598, 0.3676, 0.843], ["O", 0.979, 0.9621, 0.7999], ["Al", 0.2899, 0.8795, 0.4417], ["O", 0.4533, 0.2556, 0.709], ["Al", 0.1503, 0.4024, 0.6666], ["O", 0.7952, 0.3402, 0.5954], ["Al", 0.641, 0.9959, 0.8504], ["Si", 0.5448, 0.7713, 0.3836], ["O", 0.7513, 0.2705, 0.4147], ["O", 0.172, 0.1927, 0.3932], ["O", 0.5263, 0.4109, 0.3301], ["O", 0.4231, 0.4418, 0.4114], ["O", 0.6253, 0.1362, 0.5464], ["O", 0.797, 0.6617, 0.8621], ["O", 0.6283, 0.0361, 0.2651], ["O", 0.3893, 0.9363, 0.712], ["O", 0.7503, 0.5428, 0.7743], ["O", 0.5446, 0.0936, 0.3454], ["Al", 0.6121, 0.5273, 0.3838], ["O", 0.2678, 0.3092, 0.4863], ["Al", 0.9446, 0.514, 0.6055], ["Al", 0.9069, 0.7891, 0.5996], ["O", 0.4935, 0.7443, 0.7162], ["O", 0.292, 0.565, 0.6443], ["Al", 0.6117, 0.2409, 0.8498], ["O", 0.9806, 0.0886, 0.2975], ["O", 0.0467, 0.6061, 0.8127], ["O", 0.9055, 0.6447, 0.6311], ["O", 0.0217, 0.492, 0.3753], ["O", 0.3073, 0.5677, 0.809], ["Al", 0.4701, 0.9282, 0.3118], ["O", 0.4896, 0.8758, 0.8115], ["Al", 0.1596, 0.8166, 0.3211], ["Al", 0.6511, 0.1964, 0.2927], ["O", 0.7372, 0.926, 0.496], ["O", 0.7517, 0.0134, 0.6031], ["Al", 0.3736, 0.0744, 0.6802], ["Al", 0.5857, 0.3305, 0.6614], ["Al", 0.904, 0.2726, 0.8128], ["Si", 0.6559, 0.7719, 0.7143], ["O", 0.0449, 0.6584, 0.2939], ["Al", 0.8844, 0.7874, 0.3844], ["Al", 0.6564, 0.3332, 0.5563], ["O", 0.1496, 0.4651, 0.4494], ["Al", 0.3352, 0.6637, 0.5854], ["Al", 0.2049, 0.6184, 0.4028], ["O", 0.7425, 0.7399, 0.5719], ["Al", 0.342, 0.4983, 0.4714], ["O", 0.1956, 0.0509, 0.7137], ["Al", 0.3545, 0.2778, 0.3679], ["H", 0.0394, 0.1505, 0.2705], ["H", 0.1939, 0.1136, 0.2012], ["H", 0.6981, 0.0073, 0.2652], ["H", 0.7745, 0.5989, 0.2225], ["H", 0.4672, 0.5813, 0.8813], ["H", 0.8683, 0.7476, 0.845], ["H", 0.7903, 0.6876, 0.8982], ["H", 0.676, 0.8058, 0.8742]]}, "definitions": "The barrier for holes is the channel's valence edge less the insulator's, and that for electrons is the insulator's conduction edge less the channel's. By our own rule, the glass's valence edge passes over one filled level for every 20 anions, which in oxides usually puts it 0.2 to 0.7 eV under the highest, and with nitrogen can put it further. Its conduction edge passes over up to as many empty levels that are spread over fewer than ten atoms.", "run_times": ["r²SCAN and HSE06 on the channel in our DFT code, 2 runs (3 to 12 atoms): 8 to 30 s each on 16 vCPUs (AMD EPYC, Intel Xeon).", "melt, quench and vibrations of the glass with PET-MAD, 6 runs (125 atoms): 2,697 to 4,099 s each on 4 vCPUs (AMD EPYC).", "r²SCAN relaxation of the glass in our DFT code, 6 runs (125 atoms): 99 to 333 s each on 16 vCPUs (AMD EPYC, Intel Xeon).", "levels of the glass in our DFT code, once with HSE06 and twice with dielectric-dependent PBE0, 6 runs (125 atoms): 133 to 356 s each on 16 vCPUs (AMD EPYC, Intel Xeon).", "melt and quench of the film with PET-MAD, 16 runs (147 atoms): 881 to 2,013 s each on 4 vCPUs (Intel Xeon).", "relaxation of the sheet on the film with PET-MAD and D3, 16 runs (183 atoms): 422 to 798 s each on 4 vCPUs (AMD EPYC).", "r²SCAN+rVV10 relaxation of the stack in our DFT code, 16 runs (183 atoms): 65 to 716 s each on 16 vCPUs (AMD EPYC, Intel Xeon)."]}